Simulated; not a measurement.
{"formula": "CuCo4AlSe8", "space_group": "F-43m", "property": "refractive index and optical absorption", "method": {"name": "r²SCAN by independent particles, moved to HSE06's gap, without excitons, local fields, phonons or spin–orbit coupling", "program": "dft"}, "notes": ["The onsets share the error of HSE06's gap. In our tests on eight compounds of Cr, Fe, Co or Ni without moments, HSE06's gap was always wider than the measured one, by 0.5 to 2.3 eV, about as much as it lay above plain r²SCAN's.", "Coordinates of k are in the reciprocal axes of the conventional cell.", "The remaining notes are on the crystal's structure and ground state.", "r²SCAN puts Cu's and Ag's filled d levels too high, so such a compound's gap is typically 0.6 to 1.1 eV too narrow, and can close."], "caution": "Some of these results are doubtful; see the notes after them.", "structure": {"cell": {"a": 10.072}, "sites": [["Cu", "4a", 0, 0, 0], ["Co", "16e", 0.6278, 0.6278, 0.6278], ["Al", "4c", 0.25, 0.25, 0.25], ["Se", "16e", 0.3876, 0.3876, 0.3876], ["Se", "16e", 0.8614, 0.8614, 0.8614]], "relaxed_in": "r²SCAN", "starting_structure": "a guess, made by putting other elements into a structure that a learned potential had relaxed, and scaling its cell"}, "values": {"refractive_index_at_long_wavelengths": 3.53, "electronic_permittivity": 12.5, "refractive_index_at_589_nm": 4.81, "abbe_number": null, "onset_of_direct_absorption_at_1_per_μm_eV": 1.87, "onset_above_band_gap_eV": 0.77, "onset_of_direct_absorption_at_10_per_μm_eV": 1.94, "direct_absorption_at_589_nm_per_μm": 20, "efficiency_of_an_ideal_solar_cell_0.5_μm_thick_by_direct_absorption_percent": 12.9}, "ground_state": {"method": "r²SCAN", "program": "dft", "energy_above_hull_meV_per_atom": 16, "magnetic_order": "none"}, "notes_on_the_results": {"notes": ["The shift to HSE06's gap, of 0.98 eV, is probably set by d or f levels. It would then be false for the other transitions, and this spectrum far from the real one.", "Every transition is moved up by 0.98 eV, which makes the least direct gap 1.86 eV, as in HSE06. The band gap in HSE06 is 1.10 eV, and without phonons nothing is absorbed between the two.", "The transition across r²SCAN's least direct gap, at a point near k = (0.78, 0, 0), is weak: its Kane energy 2|p|²/m is 0.01 eV, as a mean over polarisations. That is summed over the 2 transitions within about 0.03 eV of the lowest. The first transition at that point whose mean Kane energy is 1 eV or more lies 0.43 eV higher. But absorption is strong just above that gap, so the transition across the least direct gap doesn't describe the edge.", "Up to 9 eV, the mean ε₂, smoothed by 0.1 eV, has peaks of 20 at 2.6 eV and 8.7 at 5.9 eV.", "Light of 589 nm lies above the direct gap, so the index there is the real part of a complex one, which we haven't tested and which can change fast with the wavelength. The index doesn't rise from 656 nm to 486, where it is 4.88 and 4.84, so it has no Abbe number.", "Sunlight (AM1.5G) offers 44.1 mA/cm² above the band gap of 1.10 eV, of which a film 500 nm thick on a mirror, with no reflection at its front, absorbs 17.7 by direct transitions. With only the radiative loss of a perfect absorber with that gap, a film's efficiency would be 12.9%. With so indirect a gap a real film also absorbs with a phonon's help, as silicon does, and could be far more efficient. That is as uncertain as the absorption near the edge.", "The shift exceeds the gap that it corrects, so the strength of the absorption near the edge is uncertain.", "Spin–orbit coupling, which is left out, narrows the least direct gap by 0.11 eV, and may move the onsets by as much.", "If this gap lies between the filled and the empty d levels of Co, HSE06 may overstate it, since in pyrite it sets such levels over 1 eV farther apart than GW does (Zhang and Jiang, 2021, Front. Chem. 9, 747972). The onsets would then be too high, and the index too low."], "on_the_method": {"known_error": "In our test on pyrite, in which so large a shift was set by d levels, this method put the edge of absorption over 1 eV too high."}}, "run_times": {"this_property": ["HSE06 single point with band energies (14 atoms, 4×4×4 k-mesh, bands at 2 k-points): 56 s on 16 vCPUs (AMD EPYC).", "r²SCAN single point with independent-particle optics (14 atoms, 5×5×5 k-mesh, 180 bands, k·p interpolation between the k-points): 54 s on 4 vCPUs (AMD EPYC).", "r²SCAN single point with independent-particle optics (14 atoms, 5×5×5 k-mesh, 1 k-point for the optics, 40 empty bands): 28 s on 4 vCPUs (AMD EPYC).", "Together these used 20 vCPU-minutes."]}}